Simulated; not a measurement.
{"formula": "Ta4WCr", "space_group": "P4/mmm", "property": "magnetic ground state among collinear orders", "method": {"name": "r²SCAN", "program": "dft", "known_error": "On metals of V to Ni other than oxides and halides in our tests, it told rightly whether a magnet has a net moment or is an antiferromagnet in 82 of 96, made strong magnets' net moments 14% too large on average, and gave moments to 13 of 22 that have no magnetic order. Its competing phases and elements may have used any of our builds. Put on one zero, their energies agreed within 0.13 meV per atom in nine of ten, but about one magnetic run in fifty ended in another state."}, "notes": ["The moments are spins alone, and a site's is that within a sphere whose radius is about 0.4 of its atom's shortest bond.", "A label such as Ta1 counts that element's sites, in the structure's order.", "The values with spin–orbit coupling rest on a further run, with no atom moved and the spins started along c. All the others leave it out.", "r²SCAN puts the magnetic metals Cr, Fe and Co too low in energy beside many of their compounds, so one that has been made can seem unstable, most of all where that element is among its competing phases.", "Plain r²SCAN's moments in the antiferromagnetic metals that we tested were about right where the measured ones are large, but 1 to 2 μB too high where those are about 2 μB or less. Plain r²SCAN also gives moments, small or large, to many metals that have no magnetic order."], "caution": "Some of these results are doubtful; see the notes after them.", "structure": {"cell": {"a": 3.193, "c": 9.769}, "sites": [["Ta", "2g", 0, 0, 0.3472], ["Ta", "2h", 0.5, 0.5, 0.1639], ["W", "1a", 0, 0, 0], ["Cr", "1d", 0.5, 0.5, 0.5]], "relaxed_in": "r²SCAN", "starting_structure": "a calculated one from the Alexandria database"}, "values": {"magnetic_order": "antiferromagnetic", "kind_of_order_is_decided_in_this_method": false, "net_moment_μB_per_formula_unit": 0.0, "site_moments_μB": {"Ta1": [0.09, -0.09], "Cr": [0.82, -0.82]}, "with_spin_orbit": {"sizes_of_spin_moments_μB": {"Cr": 0.82}}, "without_it_on_the_same_k_points": {"sizes_of_spin_moments_μB": {"Cr": 0.81}}, "list_of_orders": [{"order": "spins opposed in none of the Cr–Cr pairs at 3.19 Å and half at 9.77 Å", "energy_meV_per_magnetic_atom": -1.9}, {"order": "the ground state's order (spins opposed in none of the Cr–Cr pairs at 3.19 Å and all at 9.77 Å)", "energy_meV_per_magnetic_atom": -1.7}, {"order": "parallel spins", "energy_meV_per_magnetic_atom": 0}, {"order": "spins opposed in 1/4 of the Cr–Cr pairs at 3.19 Å and all at 9.77 Å (0.6 μB on Cr)", "energy_meV_per_magnetic_atom": 15.9}]}, "ground_state": {"method": "r²SCAN", "program": "dft", "energy_above_hull_meV_per_atom": 47}, "notes_on_the_results": {"notes": ["By their coarse meshes of k-points, the list's energies can be several meV off.", "The magnetic order is undecided, since the lowest states are too close to rank with confidence. One of them has a net moment of 0.6 μB per formula unit, and the values are for another. Spins are parallel out to 9.58 Å, and opposed in all of the Cr–Cr pairs at 9.77 Å and in none at 10.10 Å. The spins form alternating (001) layers, 9.8 Å apart.", "This is the lowest state found from 14 collinear starts. The list's distances and energies, per Cr, are from rougher runs with fewer k-points, on the structure relaxed from parallel spins. With the full k-points, and relaxed only where that promised a gain, this state lies 1.6 meV per Cr below parallel spins. Relaxing this order promised next to no gain, so its structure is the one to which the parallel start relaxed. The order that is lowest in the list ends 0.2 meV per Cr above this one. The list leaves out further states, from +25 up."]}}